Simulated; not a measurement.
{"formula": "C10H13NOS", "space_group": "P-1", "property": "Bader charges", "method": {"name": "r²SCAN+rVV10, with Bader's analysis of the density", "program": "our DFT code", "known_error": "In our tests on over 100 crystals, our DFT code's and VASP's mean charges of an element differed by 0.01 e in the median, and by about 0.3 e at most, in perchlorates, where our DFT code's match a calculation with all the electrons."}, "notes": ["Sites are numbered by element in the order of the structure's list, and are given only where an element's atoms differ by 0.05 e or more.", "A Bader charge is not an oxidation state: in a salt it's usually smaller, and in an alloy it also counts how the atoms share the space.", "Our own script averages the atoms' charges, and gives any maximum of the density on a bond between two like atoms of a non-metal or metalloid to those atoms.", "The remaining notes are on the crystal's structure and ground state.", "In a crystal of molecules, the gap in r²SCAN+rVV10 was typically 35 to 45% narrower than by G₀W₀ in our tests."], "structure": {"cell": {"a": 5.792, "b": 7.112, "c": 11.946, "alpha": 87.86, "beta": 82.83, "gamma": 82.53}, "sites": [["C", "2i", 0.0322, 0.108, 0.2492], ["C", "2i", 0.0922, 0.7899, 0.5589], ["C", "2i", 0.1149, 0.2918, 0.4365], ["C", "2i", 0.1283, 0.8844, 0.6545], ["C", "2i", 0.2189, 0.4718, 0.8655], ["C", "2i", 0.2371, 0.1942, 0.2451], ["C", "2i", 0.2186, 0.3465, 0.7668], ["C", "2i", 0.2783, 0.2861, 0.3407], ["C", "2i", 0.2715, 0.7736, 0.4566], ["C", "2i", 0.4319, 0.7283, 0.8975], ["H", "2i", 0.0019, 0.9613, 0.8253], ["H", "2i", 0.0543, 0.5647, 0.8836], ["H", "2i", 0.0729, 0.2627, 0.7834], ["H", "2i", 0.1502, 0.3626, 0.5103], ["H", "2i", 0.1973, 0.733, 0.3829], ["H", "2i", 0.1948, 0.433, 0.6906], ["H", "2i", 0.2569, 0.3913, 0.942], ["H", "2i", 0.2855, 0.9528, 0.6537], ["H", "2i", 0.343, 0.9074, 0.437], ["H", "2i", 0.3647, 0.0677, 0.0933], ["H", "2i", 0.4193, 0.6659, 0.4702], ["H", "2i", 0.3825, 0.2508, 0.7528], ["H", "2i", 0.4359, 0.3518, 0.3409], ["O", "2i", 0.4053, 0.588, 0.8331], ["N", "2i", 0.3913, 0.1737, 0.1442], ["S", "2i", 0.2665, 0.7836, 0.02]], "relaxed_in": "r²SCAN+rVV10", "starting_structure": "a measured one from the Crystallography Open Database"}, "values": {"mean_charges_e": {"C": 0.15, "H": 0.07, "O": -1.16, "N": -1.33, "S": -0.02}, "charges_of_unlike_sites_e": {"C1": -0.03, "C2": 0.0, "C3": -0.04, "C4": -0.03, "C5": 0.43, "C6": 0.35, "C7": -0.01, "C8": -0.02, "C9": -0.01, "C10": 0.91, "H1": 0.07, "H2": 0.06, "H3": 0.03, "H4": 0.04, "H5": 0.03, "H6": 0.02, "H7": 0.06, "H8": 0.04, "H9": 0.03, "H10": 0.47, "H11": 0.01, "H12": 0.02, "H13": 0.08}, "mean_basin_volumes_Å3": {"C": 9.7, "H": 6.4, "O": 12.8, "N": 14.4, "S": 32.0}}, "ground_state": {"method": "r²SCAN+rVV10", "program": "our DFT code", "energy_above_hull_meV_per_atom": 145, "magnetic_order": "none"}, "notes_on_the_results": {"notes": ["The remaining notes are on the crystal's structure and ground state.", "Its volume ends 7% smaller than in the measured structure from which it began. The calculation leaves out thermal and zero-point expansion."]}, "run_times": {"this_property": ["Our DFT code, r²SCAN+rVV10 single point with Bader charges (52 atoms, 96 k-points): 45 s on 16 vCPUs (AMD EPYC)."]}}